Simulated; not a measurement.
{"formula": "Cr3Si", "space_group": "Pm-3n", "property": "relaxed structure and ground state", "method": {"name": "vdW-DF2", "program": "VASP 6.6.1", "in_general": "The crystal is relaxed with density functional theory in VASP, a plane-wave PAW code, using vdW-DF2, a nonlocal van der Waals functional, with spin. DFT starts from a learned potential's guess (PET-MAD or PET-OMat) where that lies near the starting structure, and from the starting structure too where the guess goes far. A few collinear magnetic orders are tried wherever a moment survives, and the relaxation keeps the starting symmetry unless such an order lowers it. All this is at 0 K, for perfectly ordered crystals, without zero-point energy, spin–orbit coupling or a Hubbard U. VASP gives the energies, forces and stresses, and our own optimiser moves the atoms and the cell, with the stress corrected for the finite cutoff."}, "values": {"volume_Å3_per_atom": 12.04, "density_g_per_cm3": 6.35, "formation_energy_eV_per_atom": -0.138, "band_gap_eV": 0.0, "magnetic_order": "none"}, "structure": {"cell": {"a": 4.584}, "sites": [["Cr", "6c", 0.25, 0, 0.5], ["Si", "2a", 0, 0, 0]], "relaxed_in": "vdW-DF2", "starting_structure": "a measured one from the Crystallography Open Database", "before_relaxation": {"space_group": "Pm-3n", "cell": {"a": 4.555}, "sites": [["Cr", "6c", 0.25, 0, 0.5], ["Si", "2a", 0, 0, 0]]}}, "measured": ["Measured at an unlisted temperature: a = 4.555 Å (Arkiv foer Kemi, Mineralogi och Geologi, A 11, 1, 1933; COD 1010032). Cells that old were often given in kX units, and so may be 0.2% too short. The relaxed volume is 1.9% larger."], "notes_on_the_results": {"notes": ["Relaxed Cr₃Si: space group Pm-3n, 8 atoms in the primitive cell, 12.04 Å³ per atom, 6.35 g/cm³", "Neighbours: Cr has 10 Cr (2 at 2.29 and 8 at 2.81 Å) and 4 Si at 2.56 Å. Si has 12 Cr at 2.56 Å [icosahedron]. The shortest Si–Si distance is 3.97 Å.", "Formation energy: −0.138 eV per atom, from antiferromagnetic bcc Cr (space group Im-3m) and Si (space group Fd-3m).", "Magnetism: no moments. No lower state came from starting with parallel or opposed spins.", "Band gap (vdW-DF2): none, so it is a metal. The density of states at the Fermi level, averaged over about 0.1 eV, is 0.76 per eV per atom."]}, "run_times": {"this_calculation": ["VASP, vdW-DF2 single point, 11 runs (8 atoms): from 31 s (256 k-points, light settings) to 4.3 min (256 k-points, spin-polarised, light settings) on 16 vCPUs, summing to 16 min.", "VASP, vdW-DF2 single point, 7 runs (16 atoms, 128 k-points, spin-polarised, light settings): 2.3 to 9.4 min each on 32 vCPUs, summing to 32 min.", "The learned potential PET-OMat, finite-difference Hessian to precondition DFT's relaxation (8 atoms): 8 s on 4 vCPUs (AMD EPYC).", "VASP, vdW-DF2 relaxation (8 atoms, 256 k-points, 3 steps): 1.7 min on 16 vCPUs (AMD EPYC).", "VASP, vdW-DF2 single point with band energies (8 atoms, 500 k-points, bands at 55 k-points): 74 s on 16 vCPUs (AMD EPYC).", "Together these used 22 vCPU-hours."]}}